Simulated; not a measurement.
{"formula": "Hf2NbIr", "space_group": "P4/mmm", "property": "optical response and colour of a metal", "method": {"name": "r²SCAN", "program": "dft", "known_error": "In our tests on 21 metals, its reflectance near 633 nm missed the measured one by 4 percentage points in the median, but by 19 to 28 in copper, TiN and AuAl₂, and in an earlier test by 38 in VN."}, "notes": ["The spectrum is that of independent particles, without local fields or spin–orbit coupling. The free electrons' damping isn't calculated, but taken as 0.1 eV. The transitions between bands are smeared by 0.1 eV, and their lifetimes, which would smooth peaks and dips, are left out.", "A reflectance is a flat surface's at normal incidence, and the colour is that of its mirror reflection in daylight. They and ε are means over polarisations. The film is free-standing and has that mean ε, and the sunlight is AM1.5G. The sphere is far smaller than the wavelength, and a value for a range is a mean over photon energy.", "These are the figures of the magnetic order that is given, and can change much with that order. The plasma energy and colour can be far off if the moments are false.", "The lowest plasmon is taken as the first energy at which ε₁ rises through zero with an ε₂ under 2, or under 5 if that zero is sharp. The strongest peak of energy loss can lie far higher. Over 8 eV ε₁ often grazes zero, so the plasmon can be many eV wide, and another zero could have counted. Its energy hasn't been tested against measurement."], "caution": "The crystal's structure or ground state is in some doubt; see the notes after the results.", "values": {"unscreened_plasma_energy_of_free_electrons_eV": 4.84, "least_unscreened_plasma_energy_over_polarisations_eV": 3.33, "polarisation_of_plasmon_and_onset": "across c", "lowest_plasmon_eV": 19.38, "interband_onset_eV": null, "reflectance_percent": {"450 nm": 46, "550 nm": 54, "633 nm": 62, "650 nm": 63}, "permittivity_at_633_nm": {"ε1": -5.9, "ε2": 16}, "interband_ε2": {"0.5 eV": 87, "0.75 eV": 58, "1 eV": 48, "1.25 eV": 39, "1.5 eV": 27, "2 eV": 16, "3 eV": 14, "5 eV": 14}, "plasmonic_quality_−ε1/ε2_at_633_nm": 0.36, "colour_CIELAB": {"L*": 79, "a*": 3, "b*": 9, "C*": 9}, "sunlight_absorbed_by_an_opaque_piece_percent": 37, "daylight_through_a_10_nm_film_percent": 29, "width_of_hyperbolic_range_eV": 0.0, "absorption_of_a_small_sphere_in_water_um2_per_um3": {"400 to 700 nm": 17, "700 to 1350 nm": 3.8}, "mean_interband_ε2_from_800_to_2500_nm": 48}, "structure": {"cell": {"a": 3.281, "c": 6.884}, "sites": [["Hf", "2g", 0, 0, 0.2646], ["Nb", "1c", 0.5, 0.5, 0], ["Ir", "1d", 0.5, 0.5, 0.5]], "relaxed_in": "r²SCAN", "starting_structure": "a calculated one from the Alexandria database"}, "ground_state": {"method": "r²SCAN", "program": "dft", "energy_above_hull_meV_per_atom": 97, "magnetic_order": "antiferromagnetic", "kind_of_order_is_decided_in_this_method": false}, "notes_on_the_results": {"notes": ["The free electrons' plasma energy is 4.84 eV (5.4 across c and 3.3 along c). The plasmon is given for light polarised across c, where the crystal conducts best. That polarisation's ε₁ first rises through zero at 2.86 eV, but with an ε₂ of 11 that is too damped to count as a plasmon. The lowest zero that is sharp, or has little loss, is the plasmon at 19.38 eV.", "Up to 8 eV, the mean ε₂ of the transitions between bands has a local peak of 16 at 3.2 eV. For light polarised across c, the ε₂ of the transitions between bands is already over 1 at 0.3 eV, the lowest energy that is looked at, so no onset is given. A clear window, in which it stays under 1 just above the plasmon, is looked for only where the plasmon lies under 5 eV.", "At 633 nm, by axis, ε is −11 + 14i across c and 4.5 + 20i along c. Depending on the polarisation, it reflects 67% across c and 51% along c, a contrast of 17 points by the unrounded values.", "The absorption of a small sphere of it in water has no strong, clear peak between 0.5 and 5 eV, but rises to 38 μm² per μm³ by 5 eV. The sphere's plasmon needs ε₁ near −3.5 and a small ε₂.", "From 1.16 eV to 2.86 eV, ε₁ is negative for one polarisation and positive for another, and that is the widest of several such stretches. But to count as hyperbolic it has to be larger in size than ε₂ in both, and no such range is 0.05 eV wide. Within that stretch it comes nearest at 2.16 eV, where ε is −6.9 + 13i across c and 5.3 + 20i along c.", "The remaining notes are on the crystal's structure and ground state.", "The magnetic order is undecided, since the lowest states are too close to rank with confidence. Only some starts reach its moments, and DFT often gives such a metal moments that the real one lacks, so this one's may not be real."]}, "run_times": {"this_property": ["r²SCAN single point with independent-particle optics (8 atoms, 1,372 k-points, 169 bands, k·p interpolation between the k-points, spin-polarised): 2.2 min on 16 vCPUs (AMD EPYC)."]}}